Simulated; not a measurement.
{"formula": "Zr2NH2", "space_group": "P-3m1", "property": "orbital make-up of the electronic states", "method": {"name": "r²SCAN, with Löwdin's projections of the states", "program": "our DFT code", "known_error": "In our tests on 61 crystals, our DFT code and VASP agreed within 0.05 eV on a centre and 1 point on a share nine times in ten, but another choice of orbitals often changes a share by 10 to 60% of itself, and typically moves a centre by 0.1 eV, or by 0.3 for an early metal's d and 0.7 for a metal's p."}, "notes": ["Our DFT code projects the states on free atoms' orbitals, made orthogonal by Löwdin's method, and our own script averages over energy, so counts and shares are approximate.", "A shell's centre is the mean energy of the middle 80% of its filled states, over all its element's atoms, and its marks are the means around their 10% and 90% points. Its count includes its share of the bonds, so a formally empty shell has one too.", "What a shell has below the lowest energy that is counted, as in the 2s bands of N, O and F, is left out, so its count can be short.", "Energies are from the Fermi level, and states are counted down to −12 eV. A shell may have gaps between its marks, so its centre is a mean and needn't be a level. Weight in a distant band can pull a mark far out, and the centre too.", "Densities of states are of both spins, and are converged to about 5%, except beside narrow peaks and in dips. Those at the Fermi level are averaged over about 0.1 eV, so beside a steep edge they take in its tail.", "The rest of the states lies in shells that aren't named, such as most elements' outer s, or in no orbital, as between the atoms. Most metals' empty p shells aren't projected on, so their neighbours' counts and shares take in part of that weight."], "values": {"filled_shells": {"Zr 4d": {"electrons_per_atom": 2.8, "centre_eV": -3.94, "lower_mark_eV": -7.2, "upper_mark_eV": -0.5}, "N 2p": {"electrons_per_atom": 4.1, "centre_eV": -5.44, "lower_mark_eV": -6.8, "upper_mark_eV": -4.6}, "H 1s": {"electrons_per_atom": 1.1, "centre_eV": -6.76, "lower_mark_eV": -8.5, "upper_mark_eV": -4.9}}, "states_at_the_fermi_level_per_eV_per_atom": 0.33, "mean_states_per_eV_per_atom_in_ranges_from_the_fermi_level": {"−1.5 to 0 eV": 0.18, "−0.3 to 0 eV": 0.29, "0 to 0.3 eV": 0.32, "0 to 1.5 eV": 0.4}, "shares_at_the_fermi_level_percent": {"Zr 4d": 89, "N 2p": 6, "H 1s": 1, "the rest": 3}, "states_at_the_fermi_level_per_eV_per_atom_of_its_element": {"Zr 4d": 0.74, "N 2p": 0.1, "H 1s": 0.012}}, "structure": {"cell": {"a": 3.284, "c": 5.483}, "sites": [["Zr", "2d", "1/3", "2/3", 0.2335], ["N", "1a", 0, 0, 0], ["H", "2d", "1/3", "2/3", 0.6138]], "relaxed_in": "r²SCAN", "starting_structure": "a calculated one, made by putting other elements into a structure from the Materials Project or the Crystallography Open Database and relaxing it with the learned potential PET-OMat"}, "ground_state": {"method": "r²SCAN", "program": "our DFT code", "energy_above_hull_meV_per_atom": 0, "magnetic_order": "none"}, "notes_on_the_results": {"notes": ["Within 1.5 eV of the Fermi level the density of states, per eV and atom and averaged over about 0.1 eV, is highest (0.59) at +1.45 eV. Within 1.5 eV of the Fermi level it is lowest (0.082) at −1.40 eV."]}, "run_times": {"this_property": ["Our DFT code, r²SCAN single point with density of states (5 atoms, 1,008 k-points, 6,348-point k-mesh for the density of states): 18 s on 4 vCPUs (Intel Xeon)."]}}